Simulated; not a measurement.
{"formula": "LiCo2O4", "space_group": "C2/c", "property": "electric field gradients and quadrupole couplings", "method": {"name": "r²SCAN+U (U = 2.3 eV on Co)", "program": "dft", "known_error": "In our tests on 74 crystals, none a known magnet or with a U, 83 quadrupole couplings lay typically 10% from the measured ones, but small ones can be far off, and in four salts with nearly degenerate d orbitals Fe's Mössbauer splittings were mostly 1.6 to 3 times too large."}, "notes": ["The gradients are for atoms at rest. Vzz is the tensor's principal value of largest size. A coupling is the size of eQVzz/h, for the isotope's tabulated quadrupole moment Q (Stone, IAEA, INDC(NDS)-0833, 2021). A site's number counts its element's sites in the structure's order.", "The gradients are those of the magnetic state, whose order, uneven filling of the orbitals or slight distortion can give a site a gradient or an asymmetry that the structure's symmetry forbids. Where it makes a site's atoms differ, the largest is given. An NQR line leaves out the hyperfine field of that order, which would split it.", "The remaining notes are on the crystal's structure and ground state.", "In our tests on oxides, the gap in r²SCAN with a U missed measured ones by 0.5 eV on average, and was about as often too wide as too narrow.", "r²SCAN+U can choose the wrong magnetic order, or give one to a crystal that really has none.", "With a U, an order of the d orbitals can distort a crystal far more than it really does."], "caution": "Some of these results are doubtful; see the notes after them.", "values": {"sites": {"Li": {"Vzz_1e21_V_per_m2": -0.026, "asymmetry": 0.29, "isotope": "7Li", "quadrupole_coupling_size_MHz": 0.025, "highest_NQR_line_MHz": 0.013}, "Co1": {"Vzz_1e21_V_per_m2": 1.94, "asymmetry": 0.35, "Vzz_axis": "at 85° to its shortest bond (to O)", "isotope": "59Co", "quadrupole_coupling_size_MHz": 19.7, "highest_NQR_line_MHz": 4.17}, "Co2": {"Vzz_1e21_V_per_m2": -17.2, "asymmetry": 0.14, "Vzz_axis": "towards a neighbouring O", "isotope": "59Co", "quadrupole_coupling_size_MHz": 174, "highest_NQR_line_MHz": 37.3}, "O1": {"Vzz_1e21_V_per_m2": -4.54, "asymmetry": 0.63, "isotope": "17O", "quadrupole_coupling_size_MHz": 2.81, "highest_NQR_line_MHz": 0.79}, "O2": {"Vzz_1e21_V_per_m2": -5.19, "asymmetry": 0.8, "isotope": "17O", "quadrupole_coupling_size_MHz": 3.21, "highest_NQR_line_MHz": 0.877}}}, "structure": {"cell": {"a": 7.908, "b": 7.907, "c": 5.656, "beta": 134.32}, "sites": [["Li", "4e", 0, 0.3799, 0.25], ["Co", "4a", 0, 0, 0], ["Co", "4c", 0.25, 0.25, 0], ["O", "8f", 0.0002, 0.2408, 0.5297], ["O", "8f", 0.2238, 0.0156, 0.9671]], "relaxed_in": "r²SCAN+U (U = 2.3 eV on Co)", "starting_structure": "a calculated one from the Open Quantum Materials Database"}, "ground_state": {"method": "r²SCAN+U", "program": "dft", "energy_above_hull_meV_per_atom": 7, "magnetic_order": "antiferromagnetic"}, "notes_on_the_results": {"notes": ["By Löwdin's projections, Co1's d orbitals hold 7.28 electrons, and dxy + dx²−y² − (dxz + dyz)/2 − dz² is +0.06, with z along the axis of Vzz; Co2's d orbitals hold 7.07 electrons, and dxy + dx²−y² − (dxz + dyz)/2 − dz² is −0.61, with z along the axis of Vzz. These counts move charge from anions to cations, so they compare only between sites with like neighbours, and to about 0.03 electron. A positive imbalance makes Vzz more positive, but uneven p orbitals, which aren't counted, often outweigh it.", "Where the asymmetry is near 1, Vzz's sign and axis say little.", "The remaining notes are on the crystal's structure and ground state.", "The crystal's relaxation began in space group Fd-3m with 14 atoms in the primitive cell, and didn't keep that symmetry.", "The electrons with a U may settle in several states, and this is the lowest that a search found in this cell."]}, "run_times": {"this_property": ["r²SCAN+U single point with electric field gradients (28 atoms, 150 k-points, spin-polarised): 53 s on 16 vCPUs (AMD EPYC).", "r²SCAN+U single point (28 atoms, 150 k-points, spin-polarised): 77 s on 16 vCPUs (AMD EPYC).", "Together these used 35 vCPU-minutes."]}}